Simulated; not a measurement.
{"formula": "Sr8Au2N", "space_group": "C2/m", "property": "electric field gradients and quadrupole couplings", "method": {"name": "r²SCAN+rVV10", "program": "dft", "known_error": "In our tests on 74 crystals, 83 quadrupole couplings of various elements lay typically 10% from the measured ones, and within 25% four times in five, though small ones can be far off."}, "notes": ["The gradients are for atoms at rest. Vzz is the tensor's principal value of largest size. A coupling is the size of eQVzz/h, for the isotope's tabulated quadrupole moment Q (Stone, IAEA, INDC(NDS)-0833, 2021). A site's number counts its element's sites in the structure's order. The gradients are calculated with harder PAW data than usual, which can change the gradients at elements other than Au by about a tenth.", "Spin–orbit coupling is left out, which can move the gradients at and beside Au. In our tests it moved some heavy elements' by next to nothing, and Bi's in Bi₂Se₃ by over half."], "caution": "Some of these results are doubtful; see the notes after them.", "values": {"sites": {"Sr1": {"Vzz_1e21_V_per_m2": -7.2, "asymmetry": 0.37, "isotope": "87Sr", "quadrupole_coupling_size_MHz": 53.1, "highest_NQR_line_MHz": 8.75}, "Sr2": {"Vzz_1e21_V_per_m2": -2.75, "asymmetry": 0.93, "isotope": "87Sr", "quadrupole_coupling_size_MHz": 20.3, "highest_NQR_line_MHz": 3.13}, "Sr3": {"Vzz_1e21_V_per_m2": -1.6, "asymmetry": 0.42, "isotope": "87Sr", "quadrupole_coupling_size_MHz": 11.8, "highest_NQR_line_MHz": 1.94}, "Sr4": {"Vzz_1e21_V_per_m2": 6.76, "asymmetry": 0.16, "isotope": "87Sr", "quadrupole_coupling_size_MHz": 49.9, "highest_NQR_line_MHz": 8.29}, "N": {"Vzz_1e21_V_per_m2": -1.34, "asymmetry": 0.24, "isotope": "14N", "quadrupole_coupling_size_MHz": 0.663, "highest_NQR_line_MHz": 0.537}}}, "structure": {"cell": {"a": 23.676, "b": 4.069, "c": 8.725, "beta": 90.5}, "sites": [["Sr", "4i", 0.1087, 0, 0.9904], ["Sr", "4i", 0.1158, 0, 0.5046], ["Sr", "4i", 0.2518, 0, 0.2448], ["Sr", "4i", 0.494, 0, 0.797], ["Au", "4i", 0.3532, 0, 0.7522], ["N", "2a", 0, 0, 0]], "relaxed_in": "r²SCAN+rVV10", "starting_structure": "a calculated one from the Alexandria database"}, "ground_state": {"method": "r²SCAN+rVV10", "program": "dft", "energy_above_hull_meV_per_atom": 53, "magnetic_order": "none"}, "notes_on_the_results": {"notes": ["By Löwdin's projections, Au's d orbitals hold 9.67 electrons, and dxy + dx²−y² − (dxz + dyz)/2 − dz² is 0.00, with z along the axis of Vzz. These counts move charge from anions to cations, so they compare only between sites with like neighbours, and to about 0.03 electron. A positive imbalance makes Vzz more positive, but uneven p orbitals, which aren't counted, often outweigh it.", "At Sr1, Sr2, Sr3, Sr4 and N, a coarser mesh of k-points may change the gradient by up to a quarter, or by 0.04 × 10²¹ V/m² where it is small.", "Where the asymmetry is near 1, Vzz's sign and axis say little."]}, "run_times": {"this_property": ["r²SCAN+rVV10 single point with electric field gradients, 2 runs (11 atoms, 800 eV cutoff): 49 s (240 k-points) and 97 s (480 k-points) on 16 vCPUs (AMD EPYC).", "r²SCAN+rVV10 single point (11 atoms, 240 k-points): 20 s on 16 vCPUs (AMD EPYC).", "Together these used 44 vCPU-minutes."]}}